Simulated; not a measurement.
{"formula": "MgSn2Se4", "space_group": "C2", "property": "spontaneous polarisation and its reversal", "method": {"name": "r²SCAN+rVV10, with a search for a non-polar structure from which the Berry phase could be followed, at 0 K", "program": "The DFT code, with our own scripts for that search", "known_error": "In our tests on eight crystals a second program repeated the reference's energy within about 4 meV per atom, but those references all had sound paths to their crystals, and lay less than 200 meV per atom above them."}, "notes": ["The reference was relaxed with its symmetry held, and is given with its own axes, origin and order of sites.", "Of three far references that were found, DFT was given only the one that a learned potential, PET-OMat, chose after relaxing each itself. No value here is the potential's.", "References were sought only in the crystal's primitive cell. An antipolar order that needs a larger cell wasn't tried, and could lie far lower, even below the crystal.", "The values leave out spin–orbit coupling."], "caution": "Some of these results are doubtful; see the notes after them.", "structure": {"cell": {"a": 8.524, "b": 9.192, "c": 6.537, "beta": 126.54}, "sites": [["Mg", "2a", 0, 0, 0], ["Sn", "2a", 0, 0.444, 0], ["Sn", "2b", 0, 0.7532, 0.5], ["Se", "4c", 0.223, 0.6526, 0.9591], ["Se", "4c", 0.2285, 0.8954, 0.4506]], "relaxed_in": "r²SCAN+rVV10", "starting_structure": "a calculated one from the Alexandria database"}, "values": {"spontaneous_polarisation_μC_per_cm2": null, "switching_barrier_upper_bound_meV_per_atom": null, "polar_well_depth_upper_bound_meV_per_atom": -4.9, "ideal_switching_field_upper_bound_MV_per_cm": null, "reference_energy_above_the_crystal_meV_per_atom": -4.9, "reference_structure": {"space_group": "I-4m2", "cell": {"a": 5.602, "c": 11.025}, "sites": [["Mg", "2a", 0, 0, 0], ["Sn", "2b", 0, 0, 0.5], ["Sn", "2c", 0, 0.5, 0.25], ["Se", "4e", 0, 0, 0.2427], ["Se", "4f", 0, 0.5, 0.5016]]}}, "ground_state": {"method": "r²SCAN+rVV10", "program": "dft", "energy_above_hull_meV_per_atom": 130, "magnetic_order": "none"}, "notes_on_the_results": {"notes": ["No polarisation or barrier is given. The reference is a non-polar structure halfway to the reversed crystal, but it has no gap, or one under 0.15 eV, in r²SCAN+rVV10 (whose gaps are usually too narrow). Each atom is taken straight to a nearby place of its kind in the reversed copy, so routes on which a group turns far, and most on which layers slide, aren't tried.", "The search went on to far references, which take a large shear, or a shift of over 1.2 Å for some atom or 0.56 Å as a root mean square. Their paths' values are printed only for comparison, since a real crystal may well not switch by so long a route.", "A far one, in space group I-4, lies 28.0 meV per atom above the crystal. Its unrelaxed path's barrier is 28.0 meV per atom, and it carries 5.6 μC/cm².", "The reference lies below the crystal, so the crystal is at best metastable.", "The remaining notes are on the crystal's structure and ground state.", "At its size, the gap in r²SCAN+rVV10 is typically 20 to 40% too narrow, by our tests, and can be under half the real one."]}, "run_times": {"this_property": ["r²SCAN+rVV10 relaxation, 3 runs (7 atoms): from 7 s (5×5×5 k-mesh, 8 steps) to 30 s (600 k-points, 5 steps) on 16 vCPUs, summing to 56 s.", "r²SCAN+rVV10 relaxation (7 atoms, 108 k-points, 10 steps): 58 s on 4 vCPUs (Intel Xeon).", "The learned potential PET-OMat, screening of polarisation-switching paths (7 atoms, 3 paths): 15 s on 4 vCPUs (AMD EPYC).", "r²SCAN+rVV10 single point (7 atoms, 192 k-points): 23 s on 4 vCPUs (Intel Xeon).", "r²SCAN+rVV10 single point with band energies, 2 runs (7 atoms, 4×4×4 k-mesh): 29 s (bands at 38 k-points) and 30 s (bands at 55 k-points) on 4 vCPUs (Intel Xeon).", "r²SCAN+rVV10 single point with Berry-phase polarisation (7 atoms, 7×7×7 k-mesh): 39 s on 4 vCPUs (Intel Xeon).", "r²SCAN+rVV10 single point with Berry-phase polarisation, 8 runs (7 atoms, 7×7×7 k-mesh): 7 to 17 s each on 16 vCPUs, summing to 78 s.", "Together these used 49 vCPU-minutes."]}}